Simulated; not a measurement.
{"formula": "ReTe2", "space_group": "P-1", "property": "one free layer's structure and bands, and the energy to peel it off the crystal", "method": {"name": "r²SCAN+rVV10, with HSE06 for the gap that is marked so", "program": "dft", "known_error": "In our tests its exfoliation energies lay within the wide scatter of measurements for three crystals and 35% under the one measurement for a fourth, the gaps of 11 monolayers were on average a fifth narrower than tunnelling spectra give on a substrate (which itself narrows them), and the ionisation energies of three dichalcogenides were within 0.15 eV of the usual values on a substrate, so that with the narrow gaps their affinities came out 0.4 to 0.6 eV too large, while wide-gap BN's ionisation energy was 1.5 eV too small. Those tests were all without HSE06."}, "notes": ["Here k is in the reciprocal vectors of the layer's cell.", "The layer's other figures leave out spin–orbit coupling.", "The shortest contact between the crystal's layers is Te–Te.", "The layer was relaxed with about 14 Å of vacuum between its images, keeping its symmetry, and wasn't tested for distortions or unstable vibrations. Its cell is converged to about 0.3% by its stress, with any steps made between relaxations in fixed cells.", "The space group and the ground state are the bulk crystal's, as are the sizes of the errors in the later notes, though their warnings about the method hold for the layer too.", "The remaining notes are on the crystal's structure and ground state.", "Without spin–orbit coupling, a narrow gap in r²SCAN+rVV10 of a compound of Sb, Te, Hg or Tl can be too wide as well as too narrow."], "caution": "Some of these results are doubtful; see the notes after them.", "values": {"exfoliation_energy_meV_per_Å2": 21.5, "exfoliation_energy_meV_per_atom": 79, "layer_band_gap_eV": 1.06, "layer_gap_is_direct": false, "layer_least_direct_gap_eV": 1.3, "layer_valence_top_at": "Γ", "layer_conduction_bottom_at": "a point near k = (0.28, −0.61)", "layer_band_gap_hse06_eV": 1.5, "layer_band_gap_with_spin_orbit_eV": 0.99, "layer_ionisation_energy_eV": 4.82, "layer_electron_affinity_eV": 3.77, "layer_magnetic_order": "none", "layer_thickness_between_outermost_nuclei_Å": 4.13, "layer_strain_when_freed_percent": 0.0, "layer_spacing_in_the_crystal_Å": 7.0, "shortest_contact_between_layers_Å": 3.93}, "structure": {"free_layer": {"layer_group_in_its_standard_setting": "p-1", "cell": {"a": 7.038, "b": 7.18, "gamma": 118.98}, "columns": ["element", "x", "y", "height_Å"], "atoms": [["Re", 0.5752, 0.8233, -0.081], ["Re", 0.9887, 0.7991, -0.029], ["Re", 0.0114, 0.2009, 0.029], ["Re", 0.4248, 0.1767, 0.081], ["Te", 0.8584, 0.9452, -2.065], ["Te", 0.3157, 0.8937, -1.795], ["Te", 0.3563, 0.438, -1.509], ["Te", 0.8153, 0.403, -1.308], ["Te", 0.1847, 0.597, 1.308], ["Te", 0.6437, 0.562, 1.509], ["Te", 0.6843, 0.1063, 1.795], ["Te", 0.1416, 0.0548, 2.065]], "relaxed_in": "r²SCAN+rVV10"}, "bulk_crystal": {"cell": {"a": 7.038, "b": 7.18, "c": 7.359, "alpha": 92.04, "beta": 104.47, "gamma": 118.98}, "sites": [["Re", "2i", 0.0133, 0.202, 0.0043], ["Re", "2i", 0.4287, 0.1787, 0.01], ["Te", "2i", 0.2209, 0.8366, 0.744], ["Te", "2i", 0.2505, 0.1168, 0.2946], ["Te", "2i", 0.2528, 0.6362, 0.1875], ["Te", "2i", 0.2782, 0.394, 0.785]], "relaxed_in": "r²SCAN+rVV10", "starting_structure": "a calculated one from the Alexandria database"}}, "ground_state": {"method": "r²SCAN+rVV10", "program": "dft", "energy_above_hull_meV_per_atom": 57, "magnetic_order": "none"}, "notes_on_the_results": {"notes": ["Where the edges lie is less sure than the gap, since other valleys may come close.", "In HSE06, by the DFT code, at the same positions and without spin–orbit coupling, the layer's gap is 1.50 eV, indirect by 0.20 eV. The crystal's gap in HSE06 is 0.89 eV.", "In the DFT code's r²SCAN+rVV10, the layer's gap is 0.99 eV with spin–orbit coupling and 1.06 eV without."]}, "run_times": {"this_property": ["r²SCAN+rVV10 single point, 13 runs (12 atoms): from 10 s to 16 s (both of those: 150 k-points) on 16 vCPUs (AMD EPYC), summing to 2.8 min.", "r²SCAN+rVV10 single point, 2 runs (12 atoms, cell with vacuum): 17 s (9 k-points) and 21 s (16 k-points) on 4 vCPUs (AMD EPYC).", "r²SCAN+rVV10 relaxation in a fixed cell, 4 runs (12 atoms, 25 k-points, cell with vacuum): from 14 s (4 steps) to 34 s (5 steps) on 16 vCPUs, summing to 79 s.", "r²SCAN+rVV10 single point with band energies, 6 runs (12 atoms, 16 k-points, cell with vacuum): from 11 s (bands at 17 k-points) to 24 s (bands at 67 k-points) on 16 vCPUs (AMD EPYC), summing to 1.9 min.", "HSE06 single point with band energies, 2 runs (12 atoms, bands at 4 k-points): 41 s (60 k-points) and 48 s (12 k-points, cell with vacuum) on 32 vCPUs (AMD EPYC).", "HSE06 single point (12 atoms, 60 k-points): 2.3 min on 32 vCPUs (AMD EPYC).", "r²SCAN+rVV10+SOC single point with band energies (12 atoms, 9 k-points, bands at 16 k-points, cell with vacuum): 24 s on 16 vCPUs (AMD EPYC).", "Together these used 3.8 vCPU-hours."]}}